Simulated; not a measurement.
{"material": "amorphous Ge₂₉Sb₁₄Se₅₇", "family": "infrared chalcogenide glasses", "design": {"base": "Se", "second": "Ge", "second_percent": 29, "third": "Sb", "third_percent": 14, "fourth": null, "fourth_percent": 0}, "nominal_atomic_percent": {"Ge": 29.0, "Sb": 14.0, "Se": 57.0}, "method": "One cell of this glass, which learned potentials quenched from the melt and DFT then relaxed. One cell's values scatter about the glass's. The melts were cooled under a load, which was chosen to bring six trial glasses near their measured densities. So fast a quench leaves more disorder than a real glass has, and the composition may really crystallise or unmix. VASP then calculated the cells in r²SCAN+rVV10 at one k-point, without spin. A cell counts as relaxed if no force is over 0.15 eV/Å. A learned potential proposes how the ions follow a strain or a field, and directions in which it slides are pinned. That can leave one cell's modulus a fifth too high. The moduli are Voigt's averages, an upper bound. Neighbours are counted within 0.4 Å of the sum of their covalent radii but not across four-membered rings, and their means are over the atoms. The mean bond length averages each kind of bond's median. The formation energy is from the elements' crystals and molecules, whose runs had their own cutoff and k-meshes, with no correction. The electrons' responses are plain r²SCAN's. The spectrum is of independent electrons on a finer mesh, with the empty bands raised by HSE06's shift. Tauc's line is fitted where α is 100,000 to 400,000 per cm. The index is at 1550 nm, from that spectrum alone. The index leaves out the defects' absorption, below the Tauc gap or under 0.25 eV in r²SCAN. A nearly gapless cell's index can be a fifth from the others'.", "check_against_measurements": {"summary": "Against measurements on chalcogenide films and glasses, this method's mean error, and its root-mean-square error in a change, were: density 3% low and 4% (32 cases, and 1 with no value); Young's modulus 14% low and 20% (32 cases); index 7% high and 11% (18 cases); dielectric constant κ 4% high and 24% (8 cases, and 2 with no value); Tauc gap 22% low and 29% (27 cases). Over amorphous materials of all sorts, they were 1% high and 2% for 50 bond lengths, and 1% high and 13% for 53 coordination numbers. Between like materials the Tauc gap did no better than predicting no change. There were too few cases to judge dielectric constant κ. No formation energy or thermal conductivity was compared.", "properties": {"density": {"bar": "met", "least_change_taken_as_resolved": "10%"}, "Young's modulus": {"bar": "missed, with an error in a change of 20%, against a bar of 13% and 44% for predicting no change", "least_change_taken_as_resolved": "22%"}, "refractive index": {"bar": "missed, with an error in a change of 11%, against a bar of 3.5% and 22% for predicting no change", "least_change_taken_as_resolved": "13%"}, "mean bond length": {"bar": "missed, with an error in a change of 2.7% among films, against a bar of 2% and 22% for predicting no change", "least_change_taken_as_resolved": "4%"}, "mean coordination number": {"bar": "missed, with an error in a change of 13% (15% among films), against a bar of 10% and 69% for predicting no change", "least_change_taken_as_resolved": "17%"}}, "failed": {"Tauc gap, between like materials": "an error in a change of 29%, against a bar of 9% and 24% for predicting no change"}}, "atoms_in_the_cell": {"Ge": 29, "Sb": 14, "Se": 57}, "density_g_per_cm3": 4.774, "youngs_modulus_gpa": 23.304, "mean_coordination": 2.74, "mean_bond_length_angstrom": 2.489, "formation_energy_ev_per_atom": -0.165, "static_dielectric_constant": 15.39, "refractive_index": 3.092, "tauc_gap_ev": 1.132, "bulk_modulus_gpa": 18.352, "shear_modulus_gpa": 9.044, "electronic_dielectric_constant": 9.399, "hse06_gap_between_levels_at_gamma_ev": 1.249, "failures": [], "structure_from_the_learned_potential": {"cubic_cell_side_angstrom": 14.224, "positions_angstrom": {"Ge": [[1.943, 10.422, 1.176], [10.183, 0.489, 9.674], [3.927, 12.927, 9.629], [7.384, 6.797, 5.098], [10.844, 12.597, 8.463], [4.537, 8.697, 3.712], [4.309, 1.853, 4.737], [4.661, 3.229, 1.252], [1.736, 4.604, 3.602], [0.402, 11.303, 6.772], [11.344, 10.746, 5.876], [8.498, 3.184, 0.051], [13.082, 9.826, 9.679], [1.488, 11.294, 12.005], [10.608, 7.026, 0.488], [5.796, 0.06, 12.549], [7.243, 6.794, 12.595], [12.633, 2.404, 8.263], [9.582, 6.401, 3.975], [12.488, 4.457, 1.974], [3.993, 5.815, 11.708], [9.205, 5.418, 13.384], [7.114, 13.253, 8.978], [10.913, 7.419, 11.143], [12.157, 9.156, 3.666], [0.884, 4.179, 10.621], [7.326, 0.3, 6.636], [9.07, 0.132, 11.858], [14.198, 11.374, 2.328]], "Sb": [[1.57, 3.119, 13.696], [7.931, 10.676, 4.199], [9.18, 12.119, 0.644], [4.235, 7.152, 7.031], [9.902, 5.985, 7.908], [2.43, 1.555, 7.744], [4.89, 9.13, 13.249], [10.306, 2.835, 6.814], [1.68, 14.005, 0.48], [1.673, 7.015, 8.311], [5.793, 8.228, 9.301], [0.171, 5.466, 6.441], [8.112, 0.365, 3.244], [10.473, 1.751, 1.215]], "Se": [[13.206, 4.577, 9.221], [11.564, 11.432, 10.498], [0.059, 12.917, 12.926], [13.229, 7.712, 10.708], [12.557, 12.83, 6.629], [6.577, 12.98, 4.768], [7.341, 9.176, 12.362], [6.914, 3.815, 1.771], [3.728, 8.335, 10.955], [1.364, 9.354, 13.34], [12.992, 9.34, 7.335], [4.111, 1.239, 2.427], [10.323, 4.219, 3.093], [9.607, 8.2, 9.307], [3.308, 0.03, 5.825], [4.178, 2.857, 13.187], [3.483, 12.202, 1.048], [1.189, 1.966, 11.335], [3.026, 4.991, 1.61], [1.121, 10.53, 9.781], [9.697, 0.46, 5.864], [12.217, 3.237, 14.165], [5.495, 6.488, 3.702], [1.087, 6.731, 4.328], [6.473, 2.381, 5.545], [6.403, 5.833, 10.51], [10.113, 12.942, 2.928], [8.899, 2.353, 8.914], [10.692, 8.782, 13.102], [5.968, 10.194, 2.56], [10.739, 14.013, 13.58], [7.627, 2.082, 12.256], [2.832, 4.852, 9.372], [12.382, 1.101, 10.268], [7.586, 12.524, 11.945], [11.098, 6.941, 5.744], [9.359, 11.16, 7.308], [5.355, 11.61, 8.281], [7.459, 5.512, 7.113], [12.861, 6.715, 1.375], [10.584, 5.093, 11.499], [2.881, 8.4, 1.999], [5.42, 6.703, 14.126], [0.047, 1.674, 6.694], [0.08, 13.74, 2.494], [1.758, 13.561, 8.918], [0.208, 10.23, 4.413], [9.402, 8.091, 2.285], [12.146, 10.521, 1.59], [14.052, 3.202, 3.29], [3.701, 9.414, 5.81], [0.921, 5.456, 12.622], [3.118, 3.839, 5.385], [7.084, 13.547, 1.015], [7.442, 8.947, 6.111], [3.787, 12.06, 11.863], [5.335, 0.634, 9.945]]}}, "structure_relaxed_by_dft": {"cubic_cell_side_angstrom": 14.246, "positions_angstrom": {"Ge": [[1.92, 10.362, 1.098], [10.019, 0.267, 9.622], [3.789, 13.075, 9.634], [7.433, 7.407, 5.306], [11.41, 12.854, 8.187], [4.476, 8.821, 3.79], [4.237, 2.193, 4.715], [4.827, 3.106, 1.304], [1.732, 4.64, 3.59], [0.499, 11.662, 6.157], [11.565, 10.731, 5.53], [8.59, 3.068, 0.105], [13.095, 9.973, 9.535], [1.48, 11.241, 11.962], [10.632, 6.981, 0.593], [5.663, 0.134, 12.628], [7.325, 6.671, 12.703], [12.538, 2.361, 8.491], [9.33, 6.241, 4.168], [12.638, 4.19, 1.741], [4.013, 5.867, 11.774], [9.32, 5.337, 13.495], [7.006, 13.404, 9.059], [10.971, 7.492, 11.234], [12.158, 8.939, 3.632], [0.972, 4.098, 10.689], [7.366, 0.609, 6.857], [8.958, 14.238, 11.848], [14.206, 11.286, 2.282]], "Sb": [[1.733, 3.089, 13.783], [7.888, 10.886, 4.531], [9.014, 12.084, 0.647], [4.072, 7.051, 6.962], [9.886, 6.166, 8.044], [2.176, 1.597, 7.672], [5.028, 9.141, 13.213], [10.262, 2.928, 7.021], [1.69, 13.94, 0.389], [1.629, 7.043, 8.413], [5.968, 7.869, 9.211], [0.206, 5.471, 6.404], [8.044, 0.406, 3.338], [10.604, 1.612, 1.251]], "Se": [[13.346, 4.518, 9.274], [11.555, 11.435, 10.428], [14.243, 12.745, 12.984], [13.199, 7.774, 10.473], [12.721, 12.839, 5.376], [6.584, 13.151, 4.998], [7.505, 9.024, 12.375], [7.019, 3.935, 1.748], [3.891, 8.315, 10.941], [1.476, 9.267, 13.264], [13.321, 9.631, 7.144], [4.364, 1.099, 2.41], [10.617, 3.837, 2.878], [9.498, 8.282, 9.534], [3.304, 0.223, 5.811], [4.336, 2.964, 13.222], [3.468, 12.15, 1.007], [1.318, 1.909, 11.435], [3.279, 4.931, 1.779], [1.18, 10.513, 9.753], [9.728, 0.576, 5.985], [12.376, 2.831, 14.017], [5.522, 6.699, 3.95], [0.861, 6.729, 4.175], [6.5, 2.509, 5.619], [6.447, 5.608, 10.648], [9.976, 12.886, 2.963], [8.781, 2.33, 9.035], [10.89, 8.76, 13.244], [5.9, 10.419, 2.789], [10.623, 13.716, 13.481], [7.592, 2.031, 12.364], [2.873, 4.902, 9.413], [12.098, 1.211, 10.504], [7.338, 12.504, 11.992], [10.98, 7.064, 5.871], [9.82, 11.262, 7.082], [5.252, 11.807, 8.298], [7.379, 5.93, 7.296], [12.926, 6.464, 1.182], [10.742, 5.142, 11.6], [2.963, 8.394, 1.951], [5.459, 6.732, 14.196], [13.944, 1.451, 6.817], [0.132, 13.65, 2.44], [1.619, 13.614, 8.932], [0.445, 10.015, 4.224], [9.572, 8.092, 2.435], [12.096, 10.494, 1.659], [0.085, 3.037, 2.973], [3.441, 9.338, 5.893], [0.953, 5.384, 12.686], [2.508, 4.001, 5.733], [7.017, 13.659, 1.085], [6.992, 9.442, 6.497], [3.731, 12.097, 11.832], [5.208, 0.759, 9.998]]}}, "run_times": ["melt and quench on a learned NEP in LAMMPS, and an anneal on PET-MAD-S 1.6, 6 runs (100 atoms): 910 to 1,099 s each on 4 vCPUs (AMD EPYC).", "r²SCAN+rVV10 relaxation in VASP, 6 runs (100 atoms): 702 to 1,440 s each on 16 vCPUs (AMD EPYC).", "r²SCAN response to a field in VASP, 4 runs (100 atoms): 1,385 to 6,054 s each on 16 vCPUs (AMD EPYC, Intel Xeon).", "r²SCAN+rVV10 force constants in VASP, 4 runs (100 atoms): 364 to 931 s each on 16 vCPUs (AMD EPYC, Intel Xeon).", "r²SCAN+rVV10 elastic constants in VASP, 6 runs (100 atoms): 681 to 1,275 s each on 16 vCPUs (AMD EPYC, Intel Xeon).", "HSE06 levels in VASP, 4 runs (100 atoms): 152 to 231 s each on 16 vCPUs (AMD EPYC, Intel Xeon).", "r²SCAN optical spectrum in VASP, 4 runs (100 atoms): 486 to 941 s each on 16 vCPUs (AMD EPYC, Intel Xeon)."]}